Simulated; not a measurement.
{"formula": "CdMn2O4", "space_group": "I4_1/amd", "property": "altermagnetism and spin splitting", "method": {"name": "r²SCAN+U (U = 1.7 eV on Mn)", "program": "dft", "known_error": "Its classing of a given order agreed with a second analysis for all 137 antiferromagnets in our tests, and r²SCAN overstated the largest splitting by 40% in the one metal that we set against photoemission (Yang et al., arXiv:2405.12575)."}, "notes": ["These values belong to the calculated collinear order, which may well not be the real one, and another order would have others.", "A mean splitting is over a k-mesh with points where symmetry allows no splitting, which in our tests made it typically 5% too low, and can hide most of a small one.", "The remaining notes are on the crystal's structure and ground state.", "In our tests on oxides, the gap in r²SCAN with a U missed measured ones by 0.5 eV on average, and was about as often too wide as too narrow.", "r²SCAN+U can choose the wrong magnetic order, or give one to a crystal that really has none."], "caution": "The crystal's structure or ground state is in some doubt; see the notes after the results.", "values": {"is_altermagnet": true, "largest_spin_moment_within_a_sphere_μB": 3.35, "wave_type": "d", "mean_splitting_in_the_top_1_eV_of_filled_states_eV": 0.09, "mean_splitting_in_the_bottom_1_eV_of_empty_states_eV": 0.016, "largest_splitting_in_those_filled_states_eV": 0.387, "is_clearly_below_other_sorts_of_order": null}, "structure": {"origin_choice": 2, "cell": {"a": 5.837, "c": 9.866}, "sites": [["Cd", "4a", 0, 0.75, 0.125], ["Mn", "8d", 0, 0, 0.5], ["O", "16h", 0, 0.0335, 0.2656]], "relaxed_in": "r²SCAN+U (U = 1.7 eV on Mn)", "starting_structure": "a calculated one from the Materials Project"}, "ground_state": {"method": "r²SCAN+U", "program": "dft", "energy_above_hull_meV_per_atom": 0, "magnetic_order": "antiferromagnetic"}, "notes_on_the_results": {"notes": ["In the calculated order, spins are opposed in all of the Mn–Mn pairs at 2.92 Å and in half at 3.22 Å. The real crystal's pattern can be another.", "It is an altermagnet, of d-wave type. No translation or inversion takes one spin's atoms to the other's, but a twofold rotation does. So the two spins' bands are split, with a sign that changes across two surfaces through Γ. Of the orders that were searched, the best that isn't an altermagnet lies 2.3 meV per Mn higher. That compares the best order of each sort on the structure and k-points of the search's rougher runs, and so leaves out what each gains by relaxing. An order that alternates from cell to cell is no altermagnet. For each of the 4 distinct ways to double the cell, the one that is most like this order was also run, with no atom moved from this order's own relaxed structure. The lowest of those, which alternates across the (001) planes, lies 3.3 meV per Mn higher. The energy that is given for the best other order counts the lowest of the doubled cells too.", "The splittings leave out spin–orbit coupling, and are between each band and the same band of the other spin at its k-point. The largest splitting found in the top 1 eV of the filled states is 0.39 eV, between −0.40 and −0.01 eV from the valence top, at a point near k = (0.24, 0.24, 0.4). Bands are paired in order of energy, which understates a splitting where they cross. Here k is in the reciprocal axes of the conventional cell.", "The remaining notes are on the crystal's structure and ground state.", "Learned potentials relaxed some other structures of this formula and put them higher, and DFT didn't calculate them, so one may still be lower.", "In its magnetic order, a distortion strains the crystal by up to 0.6%, which is averaged out in the structure that is given."]}, "run_times": {"this_property": ["r²SCAN+U single point, 5 runs (spin-polarised): from 10 s (14 atoms, 128 k-points) to 28 s (28 atoms, 64 k-points) on 16 vCPUs (AMD EPYC), summing to 1.7 min."]}}